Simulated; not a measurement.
{"property": "core-level binding energies and their shifts (XPS)", "surface": "amorphous Al₂O₃ with 7.2 F per nm²", "species": "AlMe3 (trimethylaluminium), after a reaction on the surface. It is split into C2H6Al (bonded to the surface's F) and CH3 (bonded to the surface's Al). Within the adsorbate 1 Al–C bond opened. Within the slab 1 Al–O and 1 Al–F bonds opened and 1 Al–F and 1 Al–O bonds formed.", "structure_from": "r²SCAN+rVV10 in our DFT code relaxed it, after a search with a learned potential. That search was for the whole adsorbate and met this product on the way, so other products may lie lower, and the barrier to it wasn't calculated. In that functional it lies at -2.04 eV from the clean slab and the free adsorbate.", "series": ["Core levels of the products of the adsorption of the methylaluminium chlorides on amorphous Al₂O₃ with 7.2 F per nm², changing the number of Cl", "Core levels of the products of the adsorption of compounds of Al on amorphous Al₂O₃ with 7.2 F per nm², changing the ligands", "Core levels of the products of the adsorption of the compounds MMe3 on amorphous Al₂O₃ with 7.2 F per nm², changing the central atom M", "Core levels of the products of the adsorption of AlMe3 on amorphous Al₂O₃, changing how the surface is ended"], "slab": "The slab was cut from a glass that the learned potential PET-MAD-S 1.6 quenched from the melt, and that r²SCAN+rVV10 relaxed to zero stress. Its lower part is held, and carries three split water molecules. That potential placed the water, and annealed the slab, and r²SCAN+rVV10 then chose among several forms. The top's F atoms took the places of the hydroxyls from four split water molecules. Here its cell has 37 Al, 53 O, 8 F, 15 H and 3 C in all, on 1.11 nm², which makes 0.90 of the added species per nm². This is one patch of 1.1 nm² of one glass, whose sites differ from each other and from other patches'. The clean face is metastable, as a rearranged form of a slab of 103 atoms lies about 1.2 eV lower in r²SCAN+rVV10.", "definition": "A binding energy is the energy that takes one electron out of that atom's core shell, with the other electrons relaxed and the nuclei held, as in the main line of an X-ray photoelectron spectrum (XPS). It counts from the clean face's vacuum level, with the substrate's own lines held where they are on the clean face, as spectra are aligned in practice. A measured spectrum counts from the sample's Fermi level, and so lies several eV lower, so it's the distances between the lines here, the substrate's included, that compare with one. A shift is this line less the other, so that a positive one is a higher binding energy. Its initial-state part is the change in the depth of the shell's Kohn–Sham level without a hole, and its final-state part is the rest, which is negative where the hole is better screened. Satellites, multiplets and vibrations are left out.", "method": "Plane-wave PAW DFT in VASP 6.6.1, in r²SCAN, HSE06 and PBEsol, all on that one structure, with a cutoff of 450 eV, real-space projectors, Gaussian smearing of 0.05 eV, the Γ point, and the Coulomb kernel cut off across the vacuum. The PAW files are Al_GW, O, F, H and C. Each energy is the difference of two self-consistent total energies, with and without the hole (ΔSCF). The hole is spherical and has no spin, and the rest of the core is frozen. The runs have no spin. The electron leaves the slab. Our own classical correction turns the thin slab, with a hole in every cell, into a thick solid with one hole. It treats the hole as a charge in a layered dielectric (after Komsa and Pasquarello, Phys. Rev. Lett. 110, 095505, 2013), whose permittivity is the slab's own answer to a field in r²SCAN. With a hole the bands' fillings are held, with few or no empty bands, so VASP's warnings of too few bands and of their order are expected. The energy is minimised until a step gains under 3 meV, or for at most 16 steps (twice, if those still gain over 30), in PBEsol from the ground state's orbitals, and then in each other functional from the last one's. That aims at the state which grows out of the ground state, though where the hole pulls an empty level down, electrons can drift into it. Charges are Bader's, from critic2, and count the hole's own. They're only a rough guide to a shift, since a hole makes its atom's basin swell, and the border between two atoms of one element moves easily. So a species' gain of Bader electrons overstates what the hole draws from the slab, most of all where its atom is bonded to the surface. A bond here is a distance within about 0.4 Å of the sum of two covalent radii. For H that is 0.3 Å, so a line's fragment may be named without an H that bridges to the surface.", "scale": "The calculation gives only differences, so each functional is made to match one measured line of each element, which no shift depends on: Al 2p3/2 at 72.7 eV from the Fermi level in aluminium (as given by Preobrajenski et al., 2021), with HSE06 made to match r²SCAN on AlCl3 gas instead; C 1s at 290.84 eV in CH4 gas (as given by Wang and Chong, 2025); F 1s at 694.31 eV in HF gas (as given by Beach, 1985); O 1s at 539.9 eV in H2O gas (as given by Ozaki et al., 2016). ", "known_errors": "Our lab check was on OH, water and small molecules on oxides, half of them on TiO₂. r²SCAN missed 14 measured shifts between two lines of one element in one sample by 0.30 eV on average, or 11% of their mean size (HSE06 by 0.31 eV and PBEsol by 0.29 eV), and by 1.1 at most, and had the right sign in 14 of the 14 of 0.2 eV or more. It missed 4 distances between lines of unlike elements by 0.34 eV on average, or 0.16% (HSE06 by 0.26 eV and PBEsol by 0.53 eV), and by 0.5 at most. That met our own marks. It had no case like this one, with such a species on this sort of substrate, so these values' errors may be larger. The scale of Al is set in a metallic crystal, and carries over to other materials less well. On such scales r²SCAN's binding energies of gases were off from measurements by -0.1 to +0.1 eV for Sn, -1.2 to -0.3 eV for Ti, -1.1 to -0.3 eV for Cr, +0.3 to +0.4 eV for Fe and +0.2 to +0.9 eV for Co (at most 0.3%), and no other element was tested. A distance between such a line and another element's has that error too, and shifts between like compounds should be surer. On the molecules by which we chose the PAW files, r²SCAN's shifts differed on average from those of all-electron PySCF, whose whole core relaxes, by 0.15 eV for Al (6%; 6 molecules; 0.09 eV in the final-state part alone), 0.05 eV for C (1%; 10 molecules; 0.03 eV in the final-state part alone), 0.03 eV for F (3%; 8 molecules; 0.01 eV in the final-state part alone) and 0.03 eV for O (2%; 8 molecules; 0.05 eV in the final-state part alone). In tests on a few insulators and semiconductors, a line moved by 0.03 eV on average and 0.16 at most with the holes twice as far apart, at the same coverage (21 holes, in PBEsol); by 0.03 eV on average and 0.10 at most with a thicker slab (9 holes, in PBEsol); by 0.01 eV on average and 0.08 at most with a finer k-mesh (15 holes, in PBEsol); by 0.03 eV on average and 0.13 at most with a cutoff of 600 eV and exact projectors (9 holes, in r²SCAN). Between our thin slabs of one compound, the distance of the substrate's own lines from each other varies by up to about 0.4 eV (0.7 in SrTiO₃). No shift of a surface species from a free molecule was checked against measurements, and such a one also has the error of the face's vacuum level. The lines are for this coverage, and include the field of the species in the other cells. In three PBEsol tests outside metals, a quarter of the coverage moved a line by 0.14 to 0.37 eV, or 14 to 27% of the species' change to the vacuum level. A line also depends on its structure: bonds 0.02 Å shorter moved one molecule's Hf 4f by 0.22 eV.", "not_calculated": "The lines of 2 further sorts of atom in or beside the species.", "substrate": {"about": "Its own lines are of a hole on one atom near the clean slab's middle, which is only 5 Å under its outermost atoms, moved by their initial-state shifts to the mean of that element's atoms there.", "binding_energy_eV": {"Al 2p3/2": {"r²SCAN": 81.18, "HSE06": 81.2, "PBEsol": 80.92}, "O 1s": {"r²SCAN": 537.72, "HSE06": 537.72, "PBEsol": 537.74}}, "standard_deviation_of_those_atoms'_levels_in_r²SCAN_eV": {"Al": 0.41, "O": 0.36}, "electronic_permittivity_in_the_slab's_middle_in_r²SCAN": 2.8, "change_of_the_vacuum_level_from_the_clean_face's_in_r²SCAN_eV": -0.95}, "lines": [{"line": "Al 2p3/2", "atom": "Al1", "which_is": "Al in C2H6Al, bonded to 2 C, and to 2 F of the surface", "atoms_like_it_with_itself": 1, "bond_lengths_ang": {"C": [1.93, 1.94], "surface F": [1.82, 1.83]}, "height_over_the_clean_face's_outermost_heavy_atom_ang": 0.6, "binding_energy_eV": {"r²SCAN": 80.87, "HSE06": 80.87, "PBEsol": 80.67}, "shifts": [{"from": "the substrate's own line", "eV": {"r²SCAN": -0.31, "HSE06": -0.33, "PBEsol": -0.25}, "initial-state_part_in_r²SCAN_eV": -0.69, "final-state_part_in_r²SCAN_eV": 0.38}, {"from": "free AlMe3's Al bonded to 3 C", "eV": {"r²SCAN": 1.53, "HSE06": 1.57, "PBEsol": 1.35}, "initial-state_part_in_r²SCAN_eV": 2.13, "final-state_part_in_r²SCAN_eV": -0.6}], "in_r²SCAN": {"bader_charge_without_and_with_the_hole_e": [2.36, 2.56], "species'_gain_of_bader_electrons_with_the_hole": 0.15, "correction_for_the_hole's_images_already_included_eV": 3.11}}, {"line": "C 1s", "atom": "C2", "which_is": "C in CH3, bonded to 3 H, and to Al of the surface", "atoms_like_it_with_itself": 1, "bond_lengths_ang": {"H": [1.09, 1.09, 1.09], "surface Al": [1.93]}, "height_over_the_clean_face's_outermost_heavy_atom_ang": 0.7, "binding_energy_eV": {"r²SCAN": 289.81, "HSE06": 289.87, "PBEsol": 289.85}, "shifts": [{"from": "free AlMe3's C bonded to 3 H and Al", "eV": {"r²SCAN": 0.35, "HSE06": 0.39, "PBEsol": 0.31}, "initial-state_part_in_r²SCAN_eV": 1.07, "final-state_part_in_r²SCAN_eV": -0.72}], "in_r²SCAN": {"bader_charge_without_and_with_the_hole_e": [-0.77, -1.39], "species'_gain_of_bader_electrons_with_the_hole": 0.16, "correction_for_the_hole's_images_already_included_eV": 3.09}}, {"line": "C 1s", "atom": "C3", "which_is": "C in C2H6Al, bonded to 3 H and Al", "atoms_like_it_with_itself": 2, "bond_lengths_ang": {"H": [1.09, 1.09, 1.1], "Al": [1.94]}, "height_over_the_clean_face's_outermost_heavy_atom_ang": -0.1, "binding_energy_eV": {"r²SCAN": 289.77, "HSE06": 289.83, "PBEsol": 289.77}, "shifts": [{"from": "free AlMe3's C bonded to 3 H and Al", "eV": {"r²SCAN": 0.32, "HSE06": 0.35, "PBEsol": 0.23}, "initial-state_part_in_r²SCAN_eV": 1.18, "final-state_part_in_r²SCAN_eV": -0.86}], "in_r²SCAN": {"bader_charge_without_and_with_the_hole_e": [-0.76, -1.4], "species'_gain_of_bader_electrons_with_the_hole": 0.08, "correction_for_the_hole's_images_already_included_eV": 3.01}}, {"line": "Al 2p3/2", "atom": "Al4", "which_is": "surface Al bonded to 2 O and F, and to C of the species", "atoms_like_it_with_itself": 1, "bond_lengths_ang": {"O": [1.76, 1.8], "F": [1.8], "species C": [1.93]}, "height_over_the_clean_face's_outermost_heavy_atom_ang": -0.9, "binding_energy_eV": {"r²SCAN": 80.72, "HSE06": 80.71, "PBEsol": 80.51}, "shifts": [{"from": "the substrate's own line", "eV": {"r²SCAN": -0.46, "HSE06": -0.49, "PBEsol": -0.41}, "initial-state_part_in_r²SCAN_eV": -0.7, "final-state_part_in_r²SCAN_eV": 0.24}], "in_r²SCAN": {"bader_charge_without_and_with_the_hole_e": [2.42, 2.75], "correction_for_the_hole's_images_already_included_eV": 2.9}}, {"line": "F 1s", "atom": "F5", "which_is": "surface F bonded to Al, and to Al of the species", "atoms_like_it_with_itself": 2, "bond_lengths_ang": {"Al": [1.8], "species Al": [1.82]}, "height_over_the_clean_face's_outermost_heavy_atom_ang": -0.6, "binding_energy_eV": {"r²SCAN": 693.72, "HSE06": 693.64, "PBEsol": 693.52}, "in_r²SCAN": {"bader_charge_without_and_with_the_hole_e": [-0.9, -0.08], "range_of_the_like_atoms'_initial-state_shifts_from_this_one_eV": [0.0, 0.17], "correction_for_the_hole's_images_already_included_eV": 2.96}}, {"line": "O 1s", "atom": "O6", "which_is": "surface O bonded to 3 Al", "atoms_like_it_with_itself": 1, "bond_lengths_ang": {"Al": [1.74, 1.76, 2.0]}, "height_over_the_clean_face's_outermost_heavy_atom_ang": -2.4, "binding_energy_eV": {"r²SCAN": 537.82, "HSE06": 537.81, "PBEsol": 537.8}, "shifts": [{"from": "the substrate's own line", "eV": {"r²SCAN": 0.1, "HSE06": 0.09, "PBEsol": 0.06}, "initial-state_part_in_r²SCAN_eV": -0.12, "final-state_part_in_r²SCAN_eV": 0.22}], "in_r²SCAN": {"bader_charge_without_and_with_the_hole_e": [-1.65, -0.93], "correction_for_the_hole's_images_already_included_eV": 2.71}}, {"line": "Al 2p3/2", "atom": "Al7", "which_is": "surface Al bonded to 4 O and F", "atoms_like_it_with_itself": 1, "bond_lengths_ang": {"O": [1.78, 1.79, 1.79, 1.8], "F": [2.06]}, "height_over_the_clean_face's_outermost_heavy_atom_ang": -6.3, "binding_energy_eV": {"r²SCAN": 80.75, "HSE06": 80.75, "PBEsol": 80.48}, "shifts": [{"from": "the substrate's own line", "eV": {"r²SCAN": -0.43, "HSE06": -0.45, "PBEsol": -0.44}, "initial-state_part_in_r²SCAN_eV": -0.4, "final-state_part_in_r²SCAN_eV": -0.03}], "in_r²SCAN": {"bader_charge_without_and_with_the_hole_e": [2.51, 3.0], "correction_for_the_hole's_images_already_included_eV": 2.53}}], "agreement_of_the_functionals": {"shifts_whose_sign_they_agree_on": 6, "shifts_whose_sign_they_disagree_on": 0, "other_shifts_within_0.1_eV_of_zero_in_one_or_more": 1, "their_mean_span": "0.09 eV, or 18% of the shifts' mean size"}, "clean_face's_top_atoms'_binding_energies_in_r²SCAN_eV": ["F bonded to 2 Al, 0.0 Å deep: 692.31", "F bonded to 2 Al, 1.3 Å deep: 693.33", "Al bonded to 2 F and 2 O, 1.0 Å deep: 81.18", "Al bonded to 2 F and 2 O, 2.4 Å deep: 81.94", "O bonded to 3 Al, 2.1 Å deep: 537.58", "O bonded to 3 Al, 2.3 Å deep: 538.76", "F bonded to Al, 0.5 Å deep: 690.53", "F bonded to Al, 1.5 Å deep: 691.86", "Al bonded to 2 F and 3 O, 1.5 Å deep: 81.08", "Al bonded to F and 4 O, 2.0 Å deep: 82.10", "Al bonded to 4 O and 2 F, 2.7 Å deep: 81.97", "Al bonded to 4 O, 2.9 Å deep: 80.53", "Al bonded to 4 O, 2.7 Å deep: 81.53"], "structure": {"about": "In Å, with z along the outward normal. The atoms with lines are numbered, and the rest of the species and the slab's nearest atoms follow.", "cell_ang": [[10.363, 0.0, 0.0], [-0.074, 10.699, 0.0], [0.0, 0.0, 25.0]], "atoms": ["Al1 0.00 0.00 0.00", "C2 -3.81 -0.47 0.16", "C3 1.82 0.03 -0.66", "Al4 -2.85 -0.32 -1.50", "F5 -1.13 -0.75 -1.21", "O6 0.54 2.20 -3.02", "Al7 1.44 3.67 -6.92", "C -0.57 -0.48 1.78", "H 0.15 -0.14 2.53", "H -0.66 -1.56 1.90", "H -1.54 -0.05 2.05", "H -3.52 -1.35 0.75", "H -4.88 -0.56 -0.06", "H -3.68 0.40 0.81", "H 2.46 -0.69 -0.16", "H 1.91 -0.18 -1.73", "H 2.28 1.01 -0.48", "Al -0.02 2.89 -1.52", "Al 1.31 1.18 -4.24", "O -2.84 1.15 -2.46", "O 3.21 3.70 -7.08", "O 1.28 1.97 -7.46", "O 0.09 4.31 -5.93", "O 0.90 4.58 -8.38", "O -3.43 -1.23 -2.94", "F -0.66 1.65 -0.43", "Al -0.11 3.71 -4.14", "F 1.64 2.91 -5.01", "O 1.49 -0.67 -4.14", "O -1.34 3.77 -2.22", "F -6.37 -1.80 -1.98", "Al -3.98 0.32 -3.80", "O -1.70 2.82 -4.53", "O 1.03 4.95 -3.27", "O -0.03 0.95 -5.48", "O 2.96 5.34 -5.20", "F -5.45 0.71 -2.58", "F 1.11 3.65 -0.57", "Al 1.54 1.87 -9.22", "Al 2.26 4.69 -9.60", "O 2.89 3.01 -9.57"]}, "run_times": ["the ground state of a slab in VASP, in PBEsol and then r²SCAN and then HSE06, with its answer to a field (116 atoms): 483 s on 16 vCPUs (Intel Xeon).", "a core hole of a slab in VASP, in PBEsol and then r²SCAN and then HSE06, 7 runs (116 atoms): 366 to 581 s each on 16 vCPUs (AMD EPYC)."]}